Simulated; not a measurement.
{"formula": "CaRu2", "space_group": "Cmcm", "property": "orbital make-up of the electronic states", "method": {"name": "r²SCAN, with Löwdin's projections of the states", "program": "our DFT code", "known_error": "In our tests on 61 crystals, our DFT code and VASP agreed within 0.05 eV on a centre and 1 point on a share nine times in ten, but another choice of orbitals often changes a share by 10 to 60% of itself, and typically moves a centre by 0.1 eV, or by 0.3 for an early metal's d and 0.7 for a metal's p."}, "notes": ["Our DFT code projects the states on free atoms' orbitals, made orthogonal by Löwdin's method, and our own script averages over energy, so counts and shares are approximate.", "A shell's centre is the mean energy of the middle 80% of its filled states, over all its element's atoms, and its marks are the means around their 10% and 90% points. Its count includes its share of the bonds, so a formally empty shell has one too.", "Energies are from the Fermi level, and states are counted down to −12 eV. A shell may have gaps between its marks, so its centre is a mean and needn't be a level. Weight in a distant band can pull a mark far out, and the centre too.", "Densities of states are of both spins, and are converged to about 5%, except beside narrow peaks and in dips. Those at the Fermi level are averaged over about 0.1 eV, so beside a steep edge they take in its tail.", "The rest of the states lies in shells that aren't named, such as most elements' outer s, or in no orbital, as between the atoms. Most metals' empty p shells aren't projected on, so their neighbours' counts and shares take in part of that weight.", "The empty d shell of Ca is projected on for the shares, and not for the counts.", "The d shell of Ca is wide enough to take in part of the neighbours' states, so its weight at the Fermi level can be too high."], "caution": "The crystal's structure or ground state is in some doubt; see the notes after the results.", "structure": {"cell": {"a": 5.334, "b": 9.04, "c": 8.765}, "sites": [["Ca", "8f", 0, 0.3375, 0.066], ["Ru", "4a", 0, 0, 0], ["Ru", "4c", 0, 0.8111, 0.25], ["Ru", "8g", 0.2388, 0.0871, 0.25]], "relaxed_in": "r²SCAN", "starting_structure": "a calculated one from the Alexandria database"}, "values": {"filled_shells": {"Ru 4d": {"electrons_per_atom": 7.4, "centre_eV": -2.35, "lower_mark_eV": -4.1, "upper_mark_eV": -0.5}}, "states_at_the_fermi_level_per_eV_per_atom": 1.03, "mean_states_per_eV_per_atom_in_ranges_from_the_fermi_level": {"−1.5 to 0 eV": 1.21, "−0.3 to 0 eV": 1.14, "0 to 0.3 eV": 1.07, "0 to 1.5 eV": 0.8}, "shares_at_the_fermi_level_percent": {"Ru 4d": 86, "Ca 3d": 7, "the rest": 7}, "states_at_the_fermi_level_per_eV_per_atom_of_its_element": {"Ca 3d": 0.2, "Ru 4d": 1.33}}, "ground_state": {"method": "r²SCAN", "program": "our DFT code", "energy_above_hull_meV_per_atom": 68, "magnetic_order": "none", "kind_of_order_is_decided_in_this_method": false}, "notes_on_the_results": {"notes": ["Within 1.5 eV of the Fermi level the density of states, per eV and atom and averaged over about 0.1 eV, is highest (1.54) at −1.35 eV. Within 1.5 eV of the Fermi level it is lowest (0.46) at +1.10 eV.", "The remaining notes are on the crystal's structure and ground state.", "The crystal's relaxation began in space group P6_3/mmc with 12 atoms in the primitive cell, and didn't keep that symmetry.", "The magnetic order is undecided, since the lowest states are too close to rank with confidence."]}, "run_times": {"this_property": ["Our DFT code, r²SCAN single point with density of states, 4 runs (24 atoms, 768-point k-mesh for the density of states, spin-polarised): from 5.0 min (112 k-points) to 16 min (360 k-points) on 16 vCPUs (Intel Xeon), summing to 40 min.", "Of these, the runs added for the analysis of the shells (methods run: r²SCAN) used 4.7 vCPU-hours.", "Of these, the runs added for the analysis of the Fermi level (methods run: r²SCAN) used 5.9 vCPU-hours.", "A calculation may also rest on runs that weren't added for it."]}}